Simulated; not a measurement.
{"property": "core-level binding energies and their shifts (XPS)", "surface": "α-cristobalite SiO₂(101) with 4.9 single silanols per nm²", "species": "What this step leaves on the surface.", "step": "First ligand exchange, on α-cristobalite SiO₂(101) with 4.9 single silanols per nm²: Ru(EtCp)(dmpd) binds at O–H and loses EtCp as EtCpH", "equation": "O–H* + Ru(EtCp)(dmpd) → O–Ru(dmpd)* + EtCpH", "notation": "A star marks what is bound to the surface. EtCp is ethylcyclopentadienyl and dmpd is 2,4-dimethylpentadienyl.", "molecules": ["Ru(EtCp)(dmpd), (2,4-dimethylpentadienyl)(ethylcyclopentadienyl)ruthenium (DER)", "EtCpH, 1-ethylcyclopentadiene"], "structure_from": "r²SCAN+rVV10 in our DFT code relaxed it, after a search with a learned potential. In that functional the step's energy is +1.18 eV, where a negative one is downhill. That doesn't show that the step occurs, and the product may have lower forms.", "series": ["Core levels after a step on α-cristobalite SiO₂(101) with 4.9 single silanols per nm²: a precursor of Ru binds at O–H and loses EtCp as EtCpH, changing the rest of the precursor", "Core levels after a step on α-cristobalite SiO₂(101) with 4.9 single silanols per nm²: Ru(EtCp)(dmpd) binds at O–H and loses L as HL, changing which ligand L reacts"], "slab": "The slab was cut from the bulk crystal, with two sheets of tetrahedra. Its lowest layers are held at the bulk's places, and their cut bonds are capped with H. Its top was annealed with the learned potential PET-MAD-S 1.6, and r²SCAN+rVV10 then chose among several forms. Here its cell has 64 O, 32 Si, 26 H, Ru and 7 C in all, on 1.63 nm², which makes 0.61 of the added species per nm².", "definition": "A binding energy is the energy that takes one electron out of that atom's core shell, with the other electrons relaxed and the nuclei held, as in the main line of an X-ray photoelectron spectrum (XPS). It counts from the clean face's vacuum level, with the substrate's own lines held where they are on the clean face, as spectra are aligned in practice. A measured spectrum counts from the sample's Fermi level, and so lies several eV lower, so it's the distances between the lines here, the substrate's included, that compare with one. A shift is this line less the other, so that a positive one is a higher binding energy. Its initial-state part is the change in the depth of the shell's Kohn–Sham level without a hole, and its final-state part is the rest, which is negative where the hole is better screened. Satellites, multiplets and vibrations are left out.", "method": "Plane-wave PAW DFT in VASP 6.6.1, in r²SCAN, HSE06 and PBEsol, all on that one structure, with a cutoff of 450 eV, real-space projectors, Gaussian smearing of 0.05 eV, the Γ point, and the Coulomb kernel cut off across the vacuum. The PAW files are O, Si_GW, H, Ru and C. Each energy is the difference of two self-consistent total energies, with and without the hole (ΔSCF). The hole is spherical and has no spin, and the rest of the core is frozen. The runs have no spin. The electron leaves the slab. Our own classical correction turns the thin slab, with a hole in every cell, into a thick solid with one hole. It treats the hole as a charge in a layered dielectric (after Komsa and Pasquarello, Phys. Rev. Lett. 110, 095505, 2013), whose permittivity is the slab's own answer to a field in r²SCAN. With a hole the bands' fillings are held, with few or no empty bands, so VASP's warnings of too few bands and of their order are expected. The energy is minimised until a step gains under 3 meV, or for at most 16 steps (twice, if those still gain over 30), in PBEsol from the ground state's orbitals, and then in each other functional from the last one's. That aims at the state which grows out of the ground state, though where the hole pulls an empty level down, electrons can drift into it. Charges are Bader's, from critic2, and count the hole's own. They're only a rough guide to a shift, since a hole makes its atom's basin swell, and the border between two atoms of one element moves easily. So a species' gain of Bader electrons overstates what the hole draws from the slab, most of all where its atom is bonded to the surface. A bond here is a distance within about 0.4 Å of the sum of two covalent radii.", "scale": "The calculation gives only differences, so each functional is made to match one measured line of each element, which no shift depends on: Ru 3d5/2 at 280 eV from the Fermi level in ruthenium (as given by the X-Ray Data Booklet), with HSE06 made to match r²SCAN on RuCp2 gas instead; C 1s at 290.84 eV in CH4 gas (as given by Wang and Chong, 2025); O 1s at 539.9 eV in H2O gas (as given by Ozaki et al., 2016); Si 2p3/2 at 107.1 eV in SiH4 gas (our estimate from the 107.3 eV that Ozaki et al., 2016 give for Si 2p, which we take for the doublet's centre). ", "known_errors": "Our lab check was on OH, water and small molecules on oxides, half of them on TiO₂. r²SCAN missed 14 measured shifts between two lines of one element in one sample by 0.30 eV on average, or 11% of their mean size (HSE06 by 0.31 eV and PBEsol by 0.29 eV), and by 1.1 at most, and had the right sign in 14 of the 14 of 0.2 eV or more. It missed 4 distances between lines of unlike elements by 0.34 eV on average, or 0.16% (HSE06 by 0.26 eV and PBEsol by 0.53 eV), and by 0.5 at most. That met our own marks. It had no case like this one, with such a species on this sort of substrate, so these values' errors may be larger. A transition metal's own line in a compound is less sure: r²SCAN missed 6 measured shifts of Ti, Cr, Fe and Co between gases by 0.45 eV on average, or 18% (HSE06 by 0.30 eV). The scale of Ru is set in a metallic crystal, and carries over to other materials less well. On such scales r²SCAN's binding energies of gases were off from measurements by -0.1 to +0.1 eV for Sn, -1.2 to -0.3 eV for Ti, -1.1 to -0.3 eV for Cr, +0.3 to +0.4 eV for Fe and +0.2 to +0.9 eV for Co (at most 0.3%), and no other element was tested. A distance between such a line and another element's has that error too, and shifts between like compounds should be surer. On the molecules by which we chose the PAW files, r²SCAN's shifts differed on average from those of all-electron PySCF, whose whole core relaxes, by 0.34 eV for Ru (5%; 3 molecules; 0.07 eV in the final-state part alone), 0.05 eV for C (1%; 10 molecules; 0.03 eV in the final-state part alone), 0.03 eV for O (2%; 8 molecules; 0.05 eV in the final-state part alone) and 0.18 eV for Si (7%; 6 molecules; 0.11 eV in the final-state part alone). In tests on a few insulators and semiconductors, a line moved by 0.03 eV on average and 0.16 at most with the holes twice as far apart, at the same coverage (21 holes, in PBEsol); by 0.03 eV on average and 0.10 at most with a thicker slab (9 holes, in PBEsol); by 0.01 eV on average and 0.08 at most with a finer k-mesh (15 holes, in PBEsol); by 0.03 eV on average and 0.13 at most with a cutoff of 600 eV and exact projectors (9 holes, in r²SCAN). Between our thin slabs of one compound, the distance of the substrate's own lines from each other varies by up to about 0.4 eV (0.7 in SrTiO₃). No shift of a surface species from a free molecule was checked against measurements, and such a one also has the error of the face's vacuum level. The lines are for this coverage, and include the field of the species in the other cells. In three PBEsol tests outside metals, a quarter of the coverage moved a line by 0.14 to 0.37 eV, or 14 to 27% of the species' change to the vacuum level. A line also depends on its structure: bonds 0.02 Å shorter moved one molecule's Hf 4f by 0.22 eV.", "substrate": {"about": "Its own lines are of a hole on one atom near the clean slab's middle, which is only 4 Å under its outermost atoms, moved by their initial-state shifts to the mean of that element's atoms there.", "binding_energy_eV": {"Si 2p3/2": {"r²SCAN": 108.64, "HSE06": 108.69, "PBEsol": 108.4}, "O 1s": {"r²SCAN": 537.97, "HSE06": 537.95, "PBEsol": 537.94}}, "electronic_permittivity_in_the_slab's_middle_in_r²SCAN": 2.2, "change_of_the_vacuum_level_from_the_clean_face's_in_r²SCAN_eV": -0.51}, "lines": [{"line": "Ru 3d5/2", "atom": "Ru1", "which_is": "Ru in C7H11Ru, bonded to 5 C, and to 2 O of the surface", "atoms_like_it_with_itself": 1, "bond_lengths_ang": {"C": [2.07, 2.1, 2.1, 2.13, 2.15], "surface O": [2.0, 2.31]}, "height_over_the_clean_face's_outermost_heavy_atom_ang": 1.1, "binding_energy_eV": {"r²SCAN": 286.54, "HSE06": 286.62, "PBEsol": 286.35}, "shifts": [{"from": "free Ru(EtCp)(dmpd)'s Ru bonded to 10 C", "eV": {"r²SCAN": 0.93, "HSE06": 1.01, "PBEsol": 0.82}, "initial-state_part_in_r²SCAN_eV": 1.1, "final-state_part_in_r²SCAN_eV": -0.17}], "in_r²SCAN": {"bader_charge_without_and_with_the_hole_e": [0.85, 0.66], "species'_gain_of_bader_electrons_with_the_hole": 0.26, "correction_for_the_hole's_images_already_included_eV": 2.27}}, {"line": "C 1s", "atom": "C2", "which_is": "C in C7H11Ru, bonded to 2 H, C and Ru", "atoms_like_it_with_itself": 2, "bond_lengths_ang": {"H": [1.08, 1.09], "C": [1.43], "Ru": [2.1]}, "height_over_the_clean_face's_outermost_heavy_atom_ang": 2.3, "binding_energy_eV": {"r²SCAN": 289.68, "HSE06": 289.76, "PBEsol": 289.78}, "shifts": [{"from": "free Ru(EtCp)(dmpd)'s C bonded to 2 H, C and Ru", "eV": {"r²SCAN": 0.65, "HSE06": 0.69, "PBEsol": 0.6}, "initial-state_part_in_r²SCAN_eV": 0.97, "final-state_part_in_r²SCAN_eV": -0.32}], "in_r²SCAN": {"bader_charge_without_and_with_the_hole_e": [-0.08, -1.17], "species'_gain_of_bader_electrons_with_the_hole": 0.16, "range_of_the_like_atoms'_initial-state_shifts_from_this_one_eV": [0.0, 0.19], "correction_for_the_hole's_images_already_included_eV": 2.27}}, {"line": "C 1s", "atom": "C3", "which_is": "C in C7H11Ru, bonded to 3 C and Ru", "atoms_like_it_with_itself": 2, "bond_lengths_ang": {"C": [1.42, 1.43, 1.5], "Ru": [2.15]}, "height_over_the_clean_face's_outermost_heavy_atom_ang": 2.5, "binding_energy_eV": {"r²SCAN": 290.68, "HSE06": 290.84, "PBEsol": 290.75}, "shifts": [{"from": "free Ru(EtCp)(dmpd)'s C bonded to 3 C and Ru (the mean of 2 such atoms, at 290.21 eV in r²SCAN)", "eV": {"r²SCAN": 0.47, "HSE06": 0.53, "PBEsol": 0.41}, "initial-state_part_in_r²SCAN_eV": 0.86, "final-state_part_in_r²SCAN_eV": -0.39}], "in_r²SCAN": {"bader_charge_without_and_with_the_hole_e": [-0.09, -1.18], "species'_gain_of_bader_electrons_with_the_hole": 0.18, "range_of_the_like_atoms'_initial-state_shifts_from_this_one_eV": [0.0, 0.18], "correction_for_the_hole's_images_already_included_eV": 2.27}}, {"line": "C 1s", "atom": "C4", "which_is": "C in C7H11Ru, bonded to H, 2 C and Ru", "atoms_like_it_with_itself": 1, "bond_lengths_ang": {"H": [1.09], "C": [1.42, 1.44], "Ru": [2.13]}, "height_over_the_clean_face's_outermost_heavy_atom_ang": 3.2, "binding_energy_eV": {"r²SCAN": 290.62, "HSE06": 290.78, "PBEsol": 290.66}, "shifts": [{"from": "free Ru(EtCp)(dmpd)'s C bonded to H, 2 C and Ru (the one at 289.97 eV in r²SCAN, 1.43, 1.43 and 2.18 Å from its heavy neighbours)", "eV": {"r²SCAN": 0.64, "HSE06": 0.71, "PBEsol": 0.57}, "initial-state_part_in_r²SCAN_eV": 1.01, "final-state_part_in_r²SCAN_eV": -0.37}], "in_r²SCAN": {"bader_charge_without_and_with_the_hole_e": [-0.12, -1.2], "species'_gain_of_bader_electrons_with_the_hole": 0.18, "correction_for_the_hole's_images_already_included_eV": 2.29}}, {"line": "C 1s", "atom": "C5", "which_is": "C in C7H11Ru, bonded to 3 H and C", "atoms_like_it_with_itself": 2, "bond_lengths_ang": {"H": [1.09, 1.09, 1.09], "C": [1.5]}, "height_over_the_clean_face's_outermost_heavy_atom_ang": 2.5, "binding_energy_eV": {"r²SCAN": 290.48, "HSE06": 290.56, "PBEsol": 290.44}, "shifts": [{"from": "free Ru(EtCp)(dmpd)'s C bonded to 3 H and C (the mean of 2 such atoms, at 290.27 eV in r²SCAN)", "eV": {"r²SCAN": 0.22, "HSE06": 0.26, "PBEsol": 0.16}, "initial-state_part_in_r²SCAN_eV": 0.66, "final-state_part_in_r²SCAN_eV": -0.44}], "in_r²SCAN": {"bader_charge_without_and_with_the_hole_e": [0.07, -1.1], "species'_gain_of_bader_electrons_with_the_hole": 0.11, "range_of_the_like_atoms'_initial-state_shifts_from_this_one_eV": [0.0, 0.09], "correction_for_the_hole's_images_already_included_eV": 2.3}}, {"line": "O 1s", "atom": "O6", "which_is": "surface O bonded to H and Si, and to Ru of the species", "atoms_like_it_with_itself": 1, "bond_lengths_ang": {"H": [0.97], "Si": [1.65], "species Ru": [2.31]}, "hydrogen_bonds": ["donated to O, 2.27 Å from the H"], "height_over_the_clean_face's_outermost_heavy_atom_ang": -0.1, "binding_energy_eV": {"r²SCAN": 538.95, "HSE06": 538.96, "PBEsol": 538.89}, "shifts": [{"from": "the substrate's own line", "eV": {"r²SCAN": 0.98, "HSE06": 1.01, "PBEsol": 0.95}, "initial-state_part_in_r²SCAN_eV": 0.93, "final-state_part_in_r²SCAN_eV": 0.05}], "in_r²SCAN": {"bader_charge_without_and_with_the_hole_e": [-1.46, -0.91], "correction_for_the_hole's_images_already_included_eV": 2.09}}, {"line": "O 1s", "atom": "O7", "which_is": "surface O bonded to Si, and to Ru of the species", "atoms_like_it_with_itself": 1, "bond_lengths_ang": {"Si": [1.58], "species Ru": [2.0]}, "height_over_the_clean_face's_outermost_heavy_atom_ang": -0.3, "binding_energy_eV": {"r²SCAN": 535.71, "HSE06": 535.65, "PBEsol": 535.86}, "shifts": [{"from": "the substrate's own line", "eV": {"r²SCAN": -2.26, "HSE06": -2.3, "PBEsol": -2.08}, "initial-state_part_in_r²SCAN_eV": -1.32, "final-state_part_in_r²SCAN_eV": -0.94}], "in_r²SCAN": {"bader_charge_without_and_with_the_hole_e": [-1.44, -0.83], "correction_for_the_hole's_images_already_included_eV": 2.1}}], "agreement_of_the_functionals": {"shifts_whose_sign_they_agree_on": 7, "shifts_whose_sign_they_disagree_on": 0, "their_mean_span": "0.13 eV, or 15% of the shifts' mean size"}, "clean_face's_top_atoms'_binding_energies_in_r²SCAN_eV": ["O bonded to H and Si, 0.3 Å deep: 538.52", "O bonded to 2 Si, 1.3 Å deep: 538.13", "O bonded to 2 Si, 1.9 Å deep: 538.04", "O bonded to 2 Si, 2.9 Å deep: 537.98"], "structure": {"about": "In Å, with z along the outward normal. The atoms with lines are numbered, and the rest of the species and the slab's nearest atoms follow.", "cell_ang": [[12.857, 0.0, 0.0], [-2.052, 12.692, 0.0], [0.0, 0.0, 23.0]], "atoms": ["Ru1 0.00 0.00 0.00", "C2 -1.64 0.64 1.15", "C3 1.37 0.87 1.41", "C4 0.56 -0.10 2.06", "C5 2.86 0.67 1.43", "O6 1.88 -0.62 -1.19", "O7 -1.22 -0.73 -1.41", "C -0.85 -0.31 1.86", "C -1.41 -1.65 2.24", "C 0.77 1.86 0.58", "H -2.61 0.29 0.83", "H -1.62 1.69 1.42", "H -2.22 -1.93 1.56", "H -1.83 -1.60 3.25", "H -0.65 -2.44 2.23", "H 1.10 -0.94 2.49", "H 3.14 -0.37 1.57", "H 3.30 1.26 2.24", "H 3.31 1.02 0.49", "H 0.01 2.54 0.94", "H 1.46 2.35 -0.12", "H 2.00 -1.58 -1.20", "Si -1.50 -1.40 -2.81", "Si 2.25 0.18 -2.59", "H -1.36 1.93 -0.75", "O 0.96 1.08 -2.90", "O 2.49 -0.94 -3.72", "O -1.02 -0.37 -4.00", "O -0.69 -2.80 -3.00", "O -1.87 2.70 -1.08", "O -3.05 -1.82 -3.10", "O 3.54 1.15 -2.42", "H -4.05 2.39 -1.11", "O 2.39 -3.81 -1.46", "Si -0.24 1.04 -4.00", "O -0.21 4.38 -2.41", "H 3.29 -3.84 -1.11", "O 4.66 -2.12 -2.87"]}, "run_times": ["the ground state of a slab in VASP, in PBEsol and then r²SCAN and then HSE06, with its answer to a field (130 atoms): 992 s on 16 vCPUs (Intel Xeon).", "a core hole of a slab in VASP, in PBEsol and then r²SCAN and then HSE06, 7 runs (130 atoms): 617 to 993 s each on 16 vCPUs (AMD EPYC, Intel Xeon)."]}